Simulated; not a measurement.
{"formula": "Cs3CaNp2O9", "space_group": "P3m1", "property": "electric field gradients and quadrupole couplings", "method": {"name": "r²SCAN+U (U = 1 eV on Np)", "program": "dft", "known_error": "In our tests on 74 crystals, none a known magnet or with a U, 83 quadrupole couplings lay typically 10% from the measured ones, but small ones can be far off, and in four salts with nearly degenerate d orbitals Fe's Mössbauer splittings were mostly 1.6 to 3 times too large."}, "notes": ["The gradients are for atoms at rest. Vzz is the tensor's principal value of largest size. A coupling is the size of eQVzz/h, for the isotope's tabulated quadrupole moment Q (Stone, IAEA, INDC(NDS)-0833, 2021). A site's number counts its element's sites in the structure's order.", "Spin–orbit coupling is left out, which can move the gradients at and beside Np. In our tests it moved some heavy elements' by next to nothing, and Bi's in Bi₂Se₃ by over half.", "The gradients are those of the magnetic state, whose order, uneven filling of the orbitals or slight distortion can give a site a gradient or an asymmetry that the structure's symmetry forbids. Where it makes a site's atoms differ, the largest is given. An NQR line leaves out the hyperfine field of that order, which would split it.", "The remaining notes are on the crystal's structure and ground state.", "The ground state's moments on neptunium are the spins alone, without the orbital moments that spin–orbit coupling brings. The real moments on neptunium, and their order, may be quite different, or they may vanish.", "With spin–orbit coupling a gap in r²SCAN+U is usually too narrow, so it needn't be nearer the real one than the gap without.", "r²SCAN+U can choose the wrong magnetic order, or give one to a crystal that really has none.", "With a U, an order of the f orbitals can distort a crystal far more than it really does."], "caution": "The crystal's structure or ground state is in some doubt; see the notes after the results.", "values": {"sites": {"Cs1": {"Vzz_1e21_V_per_m2": 1.68, "asymmetry": 0.0, "isotope": "133Cs", "quadrupole_coupling_size_MHz": 0.139, "highest_NQR_line_MHz": 0.03}, "Cs2": {"Vzz_1e21_V_per_m2": -1.32, "asymmetry": 0.0, "isotope": "133Cs", "quadrupole_coupling_size_MHz": 0.109, "highest_NQR_line_MHz": 0.023}, "Cs3": {"Vzz_1e21_V_per_m2": -1.07, "asymmetry": 0.0, "isotope": "133Cs", "quadrupole_coupling_size_MHz": 0.089, "highest_NQR_line_MHz": 0.019}, "Ca": {"Vzz_1e21_V_per_m2": -0.34, "asymmetry": 0.0, "isotope": "43Ca", "quadrupole_coupling_size_MHz": 0.335, "highest_NQR_line_MHz": 0.072}, "Np1": {"Vzz_1e21_V_per_m2": null}, "Np2": {"Vzz_1e21_V_per_m2": null}, "O1": {"Vzz_1e21_V_per_m2": 2.74, "asymmetry": 0.11, "Vzz_axis": "towards a neighbouring Np", "isotope": "17O", "quadrupole_coupling_size_MHz": 1.7, "highest_NQR_line_MHz": 0.507}, "O2": {"Vzz_1e21_V_per_m2": 6.15, "asymmetry": 0.01, "Vzz_axis": "towards a neighbouring Np", "isotope": "17O", "quadrupole_coupling_size_MHz": 3.81, "highest_NQR_line_MHz": 1.14}, "O3": {"Vzz_1e21_V_per_m2": 3.77, "asymmetry": 0.06, "Vzz_axis": "towards a neighbouring Np", "isotope": "17O", "quadrupole_coupling_size_MHz": 2.33, "highest_NQR_line_MHz": 0.699}}}, "structure": {"cell": {"a": 6.226, "c": 7.64}, "sites": [["Cs", "1a", 0, 0, 0], ["Cs", "1b", "1/3", "2/3", 0.3416], ["Cs", "1c", "2/3", "1/3", 0.6569], ["Ca", "1a", 0, 0, 0.5058], ["Np", "1b", "1/3", "2/3", 0.8369], ["Np", "1c", "2/3", "1/3", 0.1588], ["O", "3d", 0.1824, 0.8176, 0.6891], ["O", "3d", 0.505, 0.495, 0.0032], ["O", "3d", 0.8157, 0.1843, 0.308]], "relaxed_in": "r²SCAN+U (U = 1 eV on Np)", "starting_structure": "a calculated one from the Alexandria database"}, "ground_state": {"method": "r²SCAN+U", "program": "dft", "energy_above_hull_meV_per_atom": 94, "magnetic_order": "ferromagnetic", "kind_of_order_is_decided_in_this_method": false}, "notes_on_the_results": {"notes": ["In 10²¹ V/m², Vzz comes out as +16.7 (asymmetry 0.00) at Np1 and +9.44 (asymmetry 0.00) at Np2. That isn't given as a value, since the f shell may be partly filled, and this calculation can't be relied on for which of its orbitals are filled.", "By Löwdin's projections, O1's p orbital along the axis of Vzz holds 1.51 electrons, and the two across it 1.60 each on average; O2's p orbital along the axis of Vzz holds 1.44 electrons, and the two across it 1.63 each on average; O3's p orbital along the axis of Vzz holds 1.49 electrons, and the two across it 1.59 each on average. These counts move charge from anions to cations, so they compare only between sites with like neighbours, and to about 0.03 electron. In our tests an imbalance of under 0.2 electron followed the gradient poorly.", "The remaining notes are on the crystal's structure and ground state.", "The crystal's relaxation began in space group P-3m1 with 15 atoms in the primitive cell, and didn't keep that symmetry.", "The magnetic order is undecided, since the lowest states are too close to rank with confidence.", "The electrons with a U may settle in several states, and this is the lowest that a search found in this cell."]}, "run_times": {"this_property": ["r²SCAN+U single point with electric field gradients (15 atoms, 144 k-points, spin-polarised): 92 s on 4 vCPUs (Intel Xeon).", "r²SCAN+U single point (15 atoms, 144 k-points, spin-polarised): 90 s on 4 vCPUs (Intel Xeon).", "Together these used 12 vCPU-minutes."]}}